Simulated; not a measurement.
{"formula": "Tl2Ca3Br8", "space_group": "C2/m", "property": "Bader charges", "method": {"name": "r²SCAN+rVV10, with Bader's analysis of the density", "program": "our DFT code", "known_error": "In our tests on over 100 crystals, our DFT code's and VASP's mean charges of an element differed by 0.01 e in the median, and by about 0.3 e at most, in perchlorates, where our DFT code's match a calculation with all the electrons."}, "notes": ["A Bader charge is not an oxidation state: in a salt it's usually smaller, and in an alloy it also counts how the atoms share the space.", "Our own script averages the atoms' charges, and gives any maximum of the density on a bond between two like atoms of a non-metal or metalloid to those atoms.", "The values leave out spin–orbit coupling.", "The remaining notes are on the crystal's structure and ground state.", "Without spin–orbit coupling, the gap in r²SCAN+rVV10 of a halide of Tl or Pb is typically about 10% too narrow.", "With spin–orbit coupling a gap in r²SCAN+rVV10 is usually too narrow, so it needn't be nearer the real one than the gap without."], "structure": {"cell": {"a": 15.843, "b": 8.475, "c": 7.357, "beta": 108.24}, "sites": [["Tl", "4i", 0.2665, 0, 0.8362], ["Ca", "2a", 0, 0, 0], ["Ca", "4h", 0, 0.2586, 0.5], ["Br", "4i", 0.1042, 0, 0.4037], ["Br", "4i", 0.3836, 0, 0.5469], ["Br", "8j", 0.1063, 0.2356, 0.897]], "relaxed_in": "r²SCAN+rVV10", "starting_structure": "a calculated one from the Alexandria database"}, "values": {"mean_charges_e": {"Tl": 0.72, "Ca": 1.56, "Br": -0.77}, "mean_basin_volumes_Å3": {"Tl": 33.5, "Ca": 13.7, "Br": 41.8}}, "ground_state": {"method": "r²SCAN+rVV10", "program": "our DFT code", "energy_above_hull_meV_per_atom": 40, "magnetic_order": "none"}, "notes_on_the_results": {"notes": ["The basins leave out 6% of the cell, where the density is under 0.001 electrons per bohr³."]}, "run_times": {"this_property": ["Our DFT code, r²SCAN+rVV10 single point with Bader charges (13 atoms, 100 k-points): 19 s on 16 vCPUs (Intel Xeon)."]}}